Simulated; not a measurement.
{"property": "binding energies and charge levels of a defect pair", "host": "zinc-blende ZnTe", "formula": "ZnTe", "space_group": "F-43m", "defect": "a vacancy of Zn next to a vacancy of Zn", "symbol": "v_Zn–v_Zn", "method": "The defects' values and the gaps are calculated by DFT, and not measured. The main ones are the hybrid HSE06's, with r²SCAN's beside them where those were obtained. The program is the DFT code (and for some runs version 0.2.0), a plane-wave PAW code, at 420 eV, with one mean-value k-point in each supercell. In every functional the cell is held at r²SCAN's lattice, and the host's sites and the distances between them are r²SCAN's. At each charge r²SCAN relaxed many starts in the small cell (sites, bonds made or broken, spins and random moves), and the best of those in the main cell. HSE06 then relaxed the best few at the charges that might be stable, with further starts where a carrier might settle on one atom. Charged cells have Kumagai and Oba's correction (Phys. Rev. B 89, 195205), by our own code, with the static permittivity. Band edges are the perfect crystal's in the same functional, a hybrid's from a coarse mesh plus r²SCAN's change to a fine one, and they aren't shifted to the measured gap. As a check of the size, r²SCAN's lowest structures were relaxed again in the large cell. There is no spin–orbit coupling, dispersion term or vibrational energy. Each run's spin is collinear and fixed. Open shells with no net spin were tried only on dangling bonds in a covalent crystal, or where some moments had turned over by themselves. Holes on separate anions were mostly tried only with parallel spins, so their net spin is undecided.", "known_error": "Against 60 measured levels of pairs, most of them in Si and none a deep one in an oxide, this method's HSE06 missed by 0.09 eV on average and by at most 0.42, so close levels or spins may be in the wrong order, and 14 of the 60 came out metastable or at or beyond a band's edge. Against 18 measured binding energies HSE06 missed by 0.21 eV on average and by at most 0.74, nearly always binding too strongly. Other functionals' values weren't checked against measurements. Levels in wide-gap oxides and nitrides are probably less sure, since they move with the share of exact exchange. The large cell moved about 95% of r²SCAN's levels and bindings by 0.09 eV or less, though it tends to move a layered host's further. Searching 61 defects again, with three times the random moves, found a lower state in HSE06 for 5 of them, by 0.2 to 0.5 eV, and at 7 of 183 stable charges.", "definitions": "The two parts are nearest neighbours of their kinds of site, and an interstitial lies beside its partner or on an atom beside it. A binding energy is the separate parts' energy less the pair's, so it's positive where they attract. At a fixed charge the parts share it in the cheapest way that their counted states allow, which may leave a hole (h⁺) or an electron (e⁻) to the crystal. At a given Fermi level each has its own stable charge, and electrons come and go at that level. A neutral defect is the lowest of its neutral state and its charged ones with their carriers given to the crystal, at the band's edge or self-trapped. Each charge has the lowest sites, shape and spin that were found for it, so a level may join states on unlike sites. Levels are thermodynamic. Stable charges, structures and unlabelled values are HSE06's. A level at or just beyond an edge is of a localised state, and may lie inside the real gap, above all where HSE06's is too narrow. Another functional's values are for the same charges, from its own valence band, and may lie outside its own gap. They're left out where no such state was obtained in it, or its lowest isn't counted. A state isn't counted if a carrier has over 30% of its weight spread on the far half of the atoms, so shallow, hydrogen-like levels are missing, and such a donor or acceptor shows as charged across the gap. Nor is one in which the host breaks down at an extreme charge, by joining its anions with more holes than the parts bring or by further atoms leaving their sites, though most that have a milder charge's shape do count, as do most pairs with v_O at +2. Such states weren't searched in full. A state's energy is its cell's less the perfect cell's, with its electrons exchanged at the valence band's top and no reservoir for its atoms. Its nearest atoms are in Å from its middle. An atom's moment is the spin in its share of the cell, which can be a neighbour's dangling bond's. A small v is a vacancy.", "notes_with_values_in_HSE06_unless_they_name_another_method": ["Some of these results are doubtful; see the notes after them."], "band_gap_eV": {"HSE06": 2.24, "r2SCAN": 1.79}, "binding_energies": {"at_fixed_charge": [{"reaction": "v_Zn(0) + v_Zn(0) → v_Zn–v_Zn(0)", "binding_eV": {"HSE06": 1.07, "r2SCAN": 0.27, "r2SCAN_in_the_large_cell": 0.33}}, {"reaction": "v_Zn(-1) + v_Zn(-1) → v_Zn–v_Zn(-2)", "binding_eV": {"HSE06": 0.5, "r2SCAN": 0.07, "r2SCAN_in_the_large_cell": 0.07}}, {"reaction": "v_Zn(-2) + v_Zn(-1) → v_Zn–v_Zn(-3)", "binding_eV": {"HSE06": -0.18, "r2SCAN": -0.3, "r2SCAN_in_the_large_cell": -0.3}}, {"reaction": "v_Zn(-2) + v_Zn(-2) → v_Zn–v_Zn(-4)", "binding_eV": {"HSE06": -1.45, "r2SCAN": -1.41, "r2SCAN_in_the_large_cell": -1.41}}], "by_fermi_level_in_HSE06": [{"fermi_level": "the valence band's top", "reaction": "v_Zn(0) + v_Zn(0) → v_Zn–v_Zn(0)", "binding_eV": {"HSE06": 1.07}}, {"fermi_level": "mid-gap", "reaction": "v_Zn(-2) + v_Zn(-2) → v_Zn–v_Zn(-2) + 2 e⁻", "binding_eV": {"HSE06": -0.82}}, {"fermi_level": "the conduction band's bottom", "reaction": "v_Zn(-2) + v_Zn(-2) → v_Zn–v_Zn(-4)", "binding_eV": {"HSE06": -1.45}}], "between_neutral_defects_in_HSE06": {"binding_eV": {"HSE06": 1.07}, "with_their_carriers_in_the_crystal": []}, "further_apart_in_r2SCAN": {"charge": -4, "about": "Some pairings beyond nearest neighbours, on the nearest pair's kinds of site, each relaxed once at its spin, with no search. A negative energy means that it's bound more strongly.", "pairings": [{"sites_apart_Å": 6.11, "energy_above_the_nearest_pair_eV": {"r2SCAN": -0.48}}]}}, "stable_charges_in_HSE06": [0, -2, -3, -4], "charge_transition_levels": [{"transition": "(0/-2)", "above_valence_band_eV": {"HSE06": 0.57, "r2SCAN": 0.25, "r2SCAN_in_the_large_cell": 0.26}, "below_conduction_band_in_HSE06_eV": 1.66}, {"transition": "(-2/-3)", "above_valence_band_eV": {"HSE06": 1.14, "r2SCAN": 0.71, "r2SCAN_in_the_large_cell": 0.7}, "below_conduction_band_in_HSE06_eV": 1.1}, {"transition": "(-3/-4)", "above_valence_band_eV": {"HSE06": 1.73, "r2SCAN": 1.45, "r2SCAN_in_the_large_cell": 1.44}, "below_conduction_band_in_HSE06_eV": 0.51}], "levels_of_metastable_charges_between": [{"transition": "(0/-1)", "above_valence_band_eV": {"HSE06": 0.68, "r2SCAN": 0.14}, "below_conduction_band_in_HSE06_eV": 1.56}, {"transition": "(-1/-2)", "above_valence_band_eV": {"HSE06": 0.47, "r2SCAN": 0.36}, "below_conduction_band_in_HSE06_eV": 1.77}], "parts_alone": {"v_Zn": {"stable_charges_in_HSE06": [0, -1, -2], "charge_transition_levels": [{"transition": "(0/-1)", "above_valence_band_eV": {"HSE06": 0.29, "r2SCAN": 0.15, "r2SCAN_in_the_large_cell": 0.13}, "below_conduction_band_in_HSE06_eV": 1.95}, {"transition": "(-1/-2)", "above_valence_band_eV": {"HSE06": 0.46, "r2SCAN": 0.34, "r2SCAN_in_the_large_cell": 0.33}, "below_conduction_band_in_HSE06_eV": 1.78}]}}, "states": [{"method": "HSE06", "charge": 1, "stable_for_fermi_levels_eV": null, "net_spin_μB": 3, "structure": "A 4-fold site of Zn is empty. A 4-fold site of Zn is empty. The two empty sites are 4.32 Å apart. Of the host's other atoms, these have drawn together: Te–Te from 4.32 to 2.80 Å. Of the host's other atoms, these have drawn apart: Te–Zn from 2.65 to 3.78 Å. Its largest moments, in μB, are 0.56 on Te, 0.52 on Te, 0.30 on Te and 0.27 on Te.", "energy_eV": {"HSE06": 6643.725}, "of_which_Kumagai_Oba_correction_eV": -0.012}, {"method": "HSE06", "charge": 0, "stable_for_fermi_levels_eV": [0.0, 0.57], "net_spin_μB": 0, "structure": "One Te lies between the sites, with 4 Te at 2.79 to 3.56 Å and 2 Zn at 3.47 to 3.48 Å. A 4-fold site of Zn is empty, 2.95 Å from the Te. A 4-fold site of Zn is empty, 1.61 Å from the Te. A 4-fold site of Te is empty, 2.32 Å from the Te.", "energy_eV": {"HSE06": 6643.136}, "of_which_Kumagai_Oba_correction_eV": 0, "nearest_atoms": ["Te -0.37 0.90 0.38", "Te 3.03 -1.19 -3.03", "Te -2.81 -1.18 2.81", "Te 0.18 1.65 -3.06", "Te 3.06 1.65 -0.17", "Te -2.93 1.84 -0.22", "Te 0.22 1.84 2.93", "Zn 1.99 -3.20 1.73", "Zn -1.73 -3.20 -1.99", "Zn -1.35 3.37 -1.85", "Zn 1.85 3.38 1.36"], "next_state_found": {"method": "HSE06", "higher_by_eV": {"HSE06": 0.11}, "net_spin_μB": 0, "structure": "One Te lies between the sites, with 2 Te at 2.76 Å and 1 Zn at 3.54 Å. A 4-fold site of Zn is empty, 1.15 Å from the Te. A 4-fold site of Zn is empty, 4.07 Å from the Te. A 4-fold site of Te is empty, 2.05 Å from the Te."}}, {"method": "HSE06", "charge": -1, "stable_for_fermi_levels_eV": null, "net_spin_μB": 1, "structure": "A 4-fold site of Zn is empty. A 4-fold site of Zn is empty. The two empty sites are 4.32 Å apart. Of the host's other atoms, these have drawn together: Te–Te from 4.32 to 2.80 Å. Of the host's other atoms, these have drawn apart: Zn–Te from 2.65 to 3.77 Å. Its largest moments, in μB, are 0.42 on Te and 0.10 on Te.", "energy_eV": {"HSE06": 6643.817}, "of_which_Kumagai_Oba_correction_eV": 0.195}, {"method": "HSE06", "charge": -2, "stable_for_fermi_levels_eV": [0.57, 1.14], "net_spin_μB": 0, "structure": "A 4-fold site of Zn is empty. A 4-fold site of Zn is empty. The two empty sites are 4.32 Å apart. Of the host's other atoms, these have drawn together: Te–Te from 4.32 to 2.80 Å. Of the host's other atoms, these have drawn apart: Te–Zn from 2.65 to 3.77 Å.", "energy_eV": {"HSE06": 6644.284}, "of_which_Kumagai_Oba_correction_eV": 0.575, "nearest_atoms": ["Te 0.56 -1.52 -0.56", "Te 2.54 -1.59 -2.54", "Te -2.91 -1.41 2.91", "Te -2.90 1.40 0.08", "Te -0.08 1.41 2.90", "Te 0.07 1.47 -2.96", "Te 2.96 1.48 -0.07"], "next_state_found": {"method": "HSE06", "higher_by_eV": {"HSE06": 0.47}, "net_spin_μB": 2, "structure": "A 4-fold site of Zn is empty. A 4-fold site of Zn is empty. The two empty sites are 4.32 Å apart. Its largest moments, in μB, are 0.79 on Te, 0.18 on Te and 0.17 on Te."}}, {"method": "HSE06", "charge": -3, "stable_for_fermi_levels_eV": [1.14, 1.73], "net_spin_μB": 1, "structure": "A 4-fold site of Zn is empty. A 4-fold site of Zn is empty. The two empty sites are 4.32 Å apart. Its largest moments, in μB, are 0.74 on Te.", "energy_eV": {"HSE06": 6645.425}, "of_which_Kumagai_Oba_correction_eV": 1.139, "nearest_atoms": ["Te 2.89 -1.44 -2.90", "Te -2.90 -1.44 2.90", "Te -2.93 1.43 0.08", "Te 0.08 1.43 -2.93", "Te 2.93 1.43 -0.08", "Te -0.08 1.43 2.93", "Te 0.00 -1.39 0.00"]}, {"method": "HSE06", "charge": -4, "stable_for_fermi_levels_eV": [1.73, 2.24], "net_spin_μB": 0, "structure": "A 4-fold site of Zn is empty. A 4-fold site of Zn is empty. The two empty sites are 4.32 Å apart.", "energy_eV": {"HSE06": 6647.156}, "of_which_Kumagai_Oba_correction_eV": 1.942, "nearest_atoms": ["Te -2.91 2.92 -1.40", "Te 2.92 -2.92 -1.41", "Te 2.93 -0.09 1.42", "Te 0.09 -2.93 1.42", "Te -0.10 2.93 1.43", "Te -2.93 0.10 1.43", "Te 0.00 0.00 -1.35"]}], "search": {"charges_tried": [-6, -5, -4, -3, -2, -1, 0, 1, 2], "r2SCAN_relaxations_in_the_small_cell": 506, "r2SCAN_relaxations_in_the_main_cell": 51, "HSE06_relaxations": 49}, "host_crystal": {"lattice": "relaxed in r²SCAN", "primitive_cell_Å": ["3.0569 -3.0569 0.0000", "-3.0569 0.0000 -3.0569", "3.0569 3.0569 0.0000"], "atoms_Å": ["Zn 0.0000 0.0000 0.0000", "Te 1.5284 -1.5284 -1.5284"], "static_permittivity_in_r2SCAN_xx_yy_zz": [10.5, 10.5, 10.5], "supercells": {"small": {"atoms": 64, "nearest_image_Å": 12.2}, "main": {"atoms": 216, "nearest_image_Å": 18.3, "matrix": [[-3, -6, -3], [-3, 0, 3], [-3, 0, -3]], "k_point": [0.23, -0.23, -0.25]}, "large": {"atoms": 384, "nearest_image_Å": 24.5}}}, "notes_on_the_results": {"notes_with_values_in_HSE06_unless_they_name_another_method": ["v_Zn–v_Zn(0) has more of the host's atoms off their sites than at -4, so its further carriers may be held by the rearranged host as much as by the defect.", "In HSE06, for Fermi levels from 0.00 to 0.23 eV, the atoms of v_Zn–v_Zn are lowest at the charge +1, by up to 0.23 eV, with an atom on or near another's site. That is taken as another defect and isn't counted, so the charges that are given as stable there are only metastable. There: One Te lies 0.50 Å from a 4-fold site of Zn, with 3 Te at 2.76 to 3.30 Å. A 4-fold site of Zn is empty, 3.85 Å from the Te. A 4-fold site of Te is empty, 2.38 Å from the Te. The two empty sites are 2.65 Å apart. Its largest moments, in μB, are 0.44 on Te and 0.36 on Te.", "v_Zn(0) has another spin within 0.1 eV, so its spin is undecided."]}, "run_times": ["search of many r²SCAN relaxations, four at a time, in the small cell, 12 runs (62 to 63 atoms): 1,703 to 4,007 s each on 16 vCPUs (AMD EPYC).", "r²SCAN relaxation, in the main cell, 53 runs: 6 to 38 s each on one H100.", "HSE06 band edges, in the primitive cell (2 atoms): 12 s on 32 vCPUs (AMD EPYC).", "r²SCAN band edges, in the primitive cell, 2 runs (2 atoms): 6 to 27 s each on 32 vCPUs (AMD EPYC).", "HSE06 relaxation, in the main cell, 49 runs: 19 to 135 s each on one H100.", "HSE06 relaxation, in the main cell, which ended unfinished: 810 s on 16 vCPUs (AMD EPYC).", "HSE06 run in the DFT code that was repeated with more memory: 3,138 s on 60 vCPUs (Intel Xeon).", "r²SCAN relaxation, in the large cell, 5 runs: 12 to 32 s each on one H100."]}